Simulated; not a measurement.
{"material": "amorphous B₅₂Si₃₅Ca₁₃ oxide", "nominal_atomic_percent": {"B": 19.92, "Ca": 4.98, "O": 61.69, "Si": 13.41}, "how_its_cells_were_made": "The learned potential PET-MAD-S 1.6 cooled 6 melts of about 100 atoms (starting temperature 3800 to 4500 K) at 100 to 120 K/ps, with its pressure corrected to DFT's, to 45% of their starting temperature, and then to 300 K in a few ps. VASP, in r²SCAN+rVV10 without spin, then relaxed each glass's atoms and volume at 0 K. Springs kept the hot anions from pairing. So fast a quench leaves more disorder than a real glass has, and the composition may really crystallise or unmix.", "cell": "Number 1 of 6. One cell's values scatter about the glass's.", "atoms_in_the_cell": {"B": 20, "Ca": 5, "O": 61, "Si": 13}, "structure": {"method": "A learned potential's quench, last relaxed in r²SCAN+rVV10 by our DFT code.", "cubic_cell_side_angstrom": 11.124, "positions_angstrom": {"B": [[5.1, 7.02, 4.94], [8.89, 7.38, 6.31], [7.56, 9.08, 5.0], [1.0, 9.32, 6.6], [3.11, 4.33, 2.39], [10.3, 9.47, 8.31], [1.46, 8.72, 2.44], [10.75, 1.11, 10.9], [6.75, 3.81, 0.68], [1.8, 4.92, 8.56], [5.17, 7.83, 0.83], [9.76, 7.16, 8.78], [4.6, 5.36, 0.71], [1.4, 6.33, 2.96], [4.66, 4.81, 4.5], [4.57, 9.46, 8.06], [5.75, 2.0, 2.13], [3.77, 0.82, 1.27], [4.25, 1.12, 10.15], [10.44, 6.03, 10.91]], "Ca": [[6.06, 1.0, 7.96], [2.23, 7.77, 10.44], [2.0, 0.23, 8.34], [2.91, 6.95, 6.98], [1.09, 4.03, 0.64]], "O": [[4.8, 0.98, 2.12], [5.39, 0.34, 10.45], [4.19, 4.62, 3.26], [1.02, 3.99, 9.28], [9.58, 3.26, 8.84], [4.34, 6.77, 0.6], [7.51, 9.96, 10.64], [9.61, 6.3, 9.82], [2.48, 5.95, 9.03], [0.46, 2.56, 7.15], [5.78, 9.62, 8.73], [9.13, 10.14, 8.53], [2.9, 10.92, 1.53], [0.37, 6.53, 3.85], [7.67, 4.09, 1.76], [3.91, 10.27, 4.38], [1.01, 9.29, 1.3], [9.9, 5.2, 0.8], [5.85, 4.97, 0.48], [9.98, 11.02, 10.83], [1.94, 10.18, 10.23], [6.32, 2.26, 3.34], [0.12, 10.02, 7.48], [3.48, 4.6, 1.0], [1.1, 8.04, 6.45], [1.86, 0.83, 3.97], [4.57, 10.35, 6.94], [3.53, 1.55, 0.1], [8.21, 6.63, 2.25], [9.61, 4.77, 3.38], [0.7, 0.93, 0.69], [4.75, 8.15, 5.63], [10.84, 4.64, 5.67], [1.86, 4.75, 7.15], [10.55, 8.27, 8.94], [8.14, 8.54, 6.12], [1.84, 3.25, 4.98], [0.61, 6.28, 11.02], [5.53, 4.03, 5.15], [6.01, 2.61, 0.97], [6.34, 1.67, 6.0], [1.93, 7.42, 2.33], [5.0, 8.91, 11.12], [1.83, 10.32, 6.02], [8.07, 1.2, 9.54], [2.66, 2.92, 2.52], [4.25, 5.98, 5.19], [6.18, 6.84, 4.14], [7.88, 8.74, 3.72], [9.92, 2.29, 0.06], [9.26, 6.67, 5.21], [6.53, 9.98, 5.17], [7.52, 3.6, 10.54], [6.05, 8.0, 1.85], [1.82, 5.07, 2.68], [9.14, 6.94, 7.58], [4.06, 1.98, 4.69], [3.95, 1.34, 8.86], [3.55, 8.69, 8.37], [1.52, 9.35, 3.64], [0.28, 1.42, 9.48]], "Si": [[8.71, 2.66, 10.12], [5.64, 2.41, 4.81], [1.58, 10.68, 0.58], [8.8, 5.14, 2.01], [0.96, 3.78, 6.18], [11.12, 2.8, 8.7], [2.29, 10.49, 4.46], [8.68, 10.84, 9.93], [2.64, 2.25, 3.99], [4.97, 9.78, 5.47], [7.11, 7.53, 2.96], [10.31, 5.65, 4.52], [5.92, 9.96, 10.33]]}}, "density": {"method": "The volume that VASP's r²SCAN+rVV10 gave after the learned potential's quench.", "known_error": "It was 4% from the measured density (root mean square) in 45 oxide glasses and dense films.", "caution": "Some of these results are doubtful; see the notes after them.", "g_per_cm3": 2.12, "notes_on_the_results": {"caution": ["In this cell, 8% of the volume lies over 2.2 Å from any atom, where another cell of this glass has 1%. Such holes can put the density, the conductivity and the dielectric constants far under a dense film's."]}}, "thermal_conductivity": {"method": "Calculated by the harmonic theory of Allen and Feldman, in r²SCAN+rVV10 without spin, by our plane-wave PAW DFT code. That relaxed the cell's atoms again at its volume, to 0.003 eV/Å, and found its force constants by perturbation theory, at 500 eV and Γ. They were interpolated to 4×4×4 wavevectors, with the long-ranged forces of the Born charges. A mode's diffusivity sums its couplings to the others by the heat flux, and we gave that sum's delta function a Gaussian's standard deviation of 1.7 meV, which is four spacings of the lower half of the modes. The modes have Bose–Einstein statistics, and the structure is frozen at every temperature. Anharmonicity, the long free paths of sound waves, any electrons' heat and a film's interfaces are left out.", "known_error": "It usually reads low, and it failed its check on films. For about 55 bulk oxide glasses at room temperature, it gave a median 0.8 of the measured value, and 0.65 to 1.1 for eight in ten. About a quarter of those were measured as diffusivities, which we multiplied by our own heat capacities. For 19 oxide and nitride films the median was 0.8 too, but that range was 0.5 to 1.6, and it predicted the changes between one laboratory's films no better than assuming none. In–Zn and In–Ga–Zn oxides read 0.45 to 0.75, and no oxide of Hf or Zr could be checked. Other temperatures are nearly unchecked, and the cold values can be much lower still, as Si₃N₄'s was at 100 K.", "cautions": ["Some of these results are doubtful; see the notes after them."], "at_300_k_w_per_m_k": 0.669, "along_x_y_and_z_at_300_k_w_per_m_k": [0.655, 0.666, 0.686], "by_temperature_w_per_m_k": {"100 K": 0.348, "150 K": 0.465, "200 K": 0.551, "250 K": 0.617, "300 K": 0.669, "400 K": 0.746, "500 K": 0.798, "600 K": 0.834}, "notes_on_the_results": {"cautions": ["In this cell, some interpolated modes away from Γ are imaginary, and are left out."]}}, "dielectric_response": {"method": "Perturbation theory in r²SCAN+rVV10 by our DFT code, on a shifted 2×2×2 mesh, with the ions' part from the harmonic modes at Γ. One soft mode can dominate that part in a cell.", "known_error": "These weren't themselves checked against measurements. In 356 oxide cells both constants were a median 2% above those of a method in VASP, whose static constant erred by about 25% against measured oxides. That one was 1.6 to 1.8 times too high for five of nine films with much La or Zr, and only 0.4 to 0.6 of the four highest measured constants, those of Nb₂O₅, SrTa₂O₆, LaLuO₃ and a bismuth borate.", "electronic_dielectric_constant": 2.22, "static_dielectric_constant": 5.02, "mean_born_charges_e": {"B": 2.21, "Ca": 2.32, "O": -1.6, "Si": 3.19}}, "run_times": ["r²SCAN+rVV10 relaxation, perturbation theory with a field and Allen–Feldman sums in our DFT code (99 atoms): 428 s on 16 vCPUs (AMD EPYC)."]}